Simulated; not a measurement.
{"formula": "Tl2ZnSnF6", "space_group": "R-3", "property": "electric field gradients and quadrupole couplings", "method": {"name": "r²SCAN", "program": "dft", "known_error": "In our tests on 74 crystals, 83 quadrupole couplings of various elements lay typically 10% from the measured ones, and within 25% four times in five, though small ones can be far off."}, "notes": ["The gradients are for atoms at rest. Vzz is the tensor's principal value of largest size. A coupling is the size of eQVzz/h, for the isotope's tabulated quadrupole moment Q (Stone, IAEA, INDC(NDS)-0833, 2021).", "Spin–orbit coupling is left out, which can move the gradients at and beside Tl and Sn. In our tests it moved some heavy elements' by next to nothing, and Bi's in Bi₂Se₃ by over half.", "We haven't compared a gradient at Tl with measurement, so the known error doesn't cover it.", "The remaining notes are on the crystal's structure and ground state.", "Without spin–orbit coupling, the gap in r²SCAN of a halide of Tl or Pb is typically about 10% too narrow.", "With spin–orbit coupling a gap in r²SCAN is usually too narrow, so it needn't be nearer the real one than the gap without."], "structure": {"cell": {"a": 6.273, "c": 14.71}, "sites": [["Tl", "6c", 0, 0, 0.2444], ["Zn", "3a", 0, 0, 0], ["Sn", "3b", 0, 0, 0.5], ["F", "18f", 0.0336, 0.4766, 0.7481]], "relaxed_in": "r²SCAN", "starting_structure": "a calculated one from the Alexandria database"}, "values": {"sites": {"Tl": {"Vzz_1e21_V_per_m2": -0.74, "asymmetry": 0.0}, "Zn": {"Vzz_1e21_V_per_m2": -0.29, "asymmetry": 0.0, "Vzz_axis": "along c", "isotope": "67Zn", "quadrupole_coupling_size_MHz": 0.855, "highest_NQR_line_MHz": 0.257}, "Sn": {"Vzz_1e21_V_per_m2": 2.25, "asymmetry": 0.0}, "F": {"Vzz_1e21_V_per_m2": 6.29, "asymmetry": 0.05}}}, "ground_state": {"method": "r²SCAN", "program": "dft", "energy_above_hull_meV_per_atom": 71, "magnetic_order": "none"}, "run_times": {"this_property": ["r²SCAN single point with electric field gradients (10 atoms, 6×6×6 k-mesh): 22 s on 4 vCPUs (Intel Xeon)."]}}